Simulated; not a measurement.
{"formula": "Sc2TeO6", "space_group": "P4_2/mnm", "property": "point defect", "of": {"defect": "O vacancy", "site": ["O", "4f", 0.2889, 0.2889, 0]}, "method": {"name": "r²SCAN supercell at one k-point, searched from several starting structures in PBEsol, corrected for its size, and set against HSE06's band edges", "program": "VASP 6.6.1, with our DFT code for the band edges and the permittivity, and pydefect 0.10.1 for the correction", "known_error": "Seven anion vacancies' levels were 0.6 eV from measured ones on average; formation energies were 0.5 eV off for Schottky and Frenkel pairs, nearly all in halides, and a like calculation of neutral oxygen vacancies was 0.8 eV off."}, "notes": ["The remaining notes are on the crystal's structure and ground state.", "The gap in r²SCAN is typically 20 to 30% too narrow, by our tests."], "caution": "Some of these results are doubtful; see the notes after them.", "values": {"host_band_gap_eV": 4.35, "stable_charges": [2, 1, 0], "further_charges_may_be_stable": true, "transition_levels": [{"charges": "+2/+1", "above_valence_band_eV": 1.82, "below_conduction_band_eV": 2.53}, {"charges": "+1/0", "above_valence_band_eV": 1.83, "below_conduction_band_eV": 2.52}], "formation_energy_with_fermi_level_at_valence_band_top_eV": {"+2": -1.36, "+1": 0.46, "0": 2.28}, "formation_energy_with_fermi_level_in_mid_gap_eV": 2.28, "growth_for_these_energies": {"favours_the_defect": "most", "chemical_potentials_from_elements_at_0_K_eV": {"O": -1.36}, "in_equilibrium_with": ["solid Sc₆TeO₁₂ (structure by analogy)", "solid Sc₂Te₅O₁₃ from the Materials Project"]}, "opposite_growth": {"chemical_potentials_from_elements_at_0_K_eV": {"O": -1.1}, "in_equilibrium_with": ["O₂ gas at 1000 K and 1 bar"], "adds_to_formation_energy_eV": 0.26}, "unpaired_electrons": {"+2": 0, "+1": 1, "0": 0}, "capture_of_a_carrier": {"charge_before": 1, "captures": "electron", "zero_phonon_line_eV": 2.52, "relaxation_energy_eV": 1.2, "mean_phonon_energy_meV": 64, "huang_rhys_factor": 18.8, "classical_barrier_to_nonradiative_capture_eV": 0.36, "emission_peak_if_radiative_eV": 1.32, "emission_width_at_300_K_eV": 0.71}}, "structure": {"cell": {"a": 4.739, "c": 9.46}, "sites": [["Sc", "4e", 0, 0, 0.3351], ["Te", "2a", 0, 0, 0], ["O", "4f", 0.2889, 0.2889, 0], ["O", "8j", 0.3117, 0.3117, 0.3463]], "relaxed_in": "r²SCAN", "starting_structure": "a calculated one from the Alexandria database"}, "ground_state": {"method": "r²SCAN", "program": "our DFT code", "energy_above_hull_meV_per_atom": 11, "magnetic_order": "none"}, "notes_on_the_results": {"notes": ["Charges from +2 to 0 were calculated, in a supercell of 72 atoms whose images lie 9.5 Å apart. There, at one mean-value k-point, away from Γ, VASP relaxed seven defect structures with PBEsol, and then, with r²SCAN, the best at each charge that the defect held. A relaxation stops, often at its first step in the second functional, once it is predicted to gain under 4 meV more in the first or 8 meV in the second, and that gain is counted. One that runs out of steps may have up to 50 meV left. The size correction (after Kumagai and Oba) uses a static permittivity of 14.7 to 15.6 by axis. Of two sites it is on the one that is lowest at a charge of +2, by 0.17 eV in PBEsol. Its other charges were started only there, and on another site its levels may differ.", "Aligned by the mean electrostatic potential, HSE06's valence-band top lies 0.79 eV below r²SCAN's, and its conduction-band bottom 0.48 eV above r²SCAN's, whose gap is 3.08 eV with the supercell's settings. These values leave out spin–orbit coupling, which hardly changes the ground state's gap. Unless it is said below, a deep level stays put while those edges move, so its depth changes by that edge's shift.", "At a charge of +2, its nearest Te (at first 1.94 Å away) moves about 0.25 Å outwards, and its 2 nearest Sc (at first 2.11 Å away) move about 0.25 Å outwards. At a charge of +1, with one unpaired electron and 90% of the atoms' spin on one Te and four O, its nearest Te (at first 1.94 Å away) moves about 0.05 Å outwards, and its 2 nearest Sc (at first 2.11 Å away) move about 0.25 Å outwards. At a charge of 0, its nearest Te (at first 1.94 Å away) moves about 0.15 Å inwards, and its 2 nearest Sc (at first 2.11 Å away) move about 0.25 Å outwards.", "At a charge of +1 the defect can capture an electron from the conduction-band bottom, which frees 2.52 eV. The atoms then move, by 2.7 amu^½ Å in mass-weighted distance, and give 1.20 eV to phonons, so the emission peaks at 1.32 eV. Of that relaxation, 0.35 eV is the correction for the cell's size, mostly for the ions' polarisation beyond it. The motion and its forces are only those within the cell. By the forces that set off that motion, the phonons' mean energy is 64 meV, and so the Huang–Rhys factor is 19. That makes the band 0.65 eV wide at half its height in the cold, and 0.71 eV at 300 K. The two states' parabolas cross 0.36 eV up, which is the classical barrier to capture without light. Any error in HSE06's gap passes into these energies. Stiff modes rule the phonons' mean energy, so the Huang–Rhys factor is a lower bound. The electron is taken from its band's edge, though by this method it first traps itself in this crystal, by 0.73 eV, which would lower the zero-phonon line by as much. In our tests in GaN, this method's emission peaks were 0.15 to 0.9 eV too low.", "No run was made at a negative charge, since the search stops where PBEsol shows no level of the defect's own for more electrons, so such a state isn't ruled out.", "O₂ is taken as no richer than at 1000 K and 1 bar, and all else is at 0 K. With the Fermi level less than 0.68 eV above the valence-band top its energy is below zero, so it would form until it had pushed the Fermi level back.", "The charge +1 is stable by only 0.01 eV, which is within this method's error, so it may not be stable at all. HSE06 often makes so wide a gap too narrow, by a few tenths of an eV or, in the widest, by over 2 eV, so levels may lie further from one edge or both than is given, and one just inside the true gap may be missed. The edges' error also passes into the formation energies of charged states, and of those with a shallow or localised carrier.", "The remaining notes are on the crystal's structure and ground state.", "The crystal lies 11 meV per atom above another structure of this formula, one from the Materials Project in space group P321."]}, "run_times": {"this_property": ["Our DFT code, r²SCAN single point (18 atoms, 75 k-points): 12 s on 4 vCPUs (Intel Xeon).", "Our DFT code, HSE06 single point with band energies (18 atoms, 32 k-points, bands at 1 k-point): 21 s on 16 vCPUs (AMD EPYC).", "Our DFT code, r²SCAN single point with band energies (18 atoms, 108 k-points, bands at 4 k-points): 21 s on 4 vCPUs (Intel Xeon).", "Our DFT code, r²SCAN DFPT Γ-point phonons, permittivity and Born charges with their ground state (18 atoms, 75 k-points, further k-points of its own for the field's response): 21 s on 16 vCPUs (AMD EPYC).", "pydefect, finite-size charge corrections, 8 runs: 2 s each on 4 vCPUs, summing to 16 s.", "Its runs, timed or not, include those on the perfect crystal, and any on an element, but not those behind its hull of competing phases."]}}